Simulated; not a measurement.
{"formula": "CaCrO4", "space_group": "I4_1/amd", "property": "point defect", "of": {"defect": "Dy on Ca's site"}, "method": {"name": "HSE06 supercell at one k-point, with the atoms held where r²SCAN left them after a search in PBEsol, and corrected for its size, with the 4f electrons of Dy held in the core, as many as Dy³⁺ has", "program": "VASP 6.6.1, with our DFT code for the band gap and the permittivities, and pydefect 0.10.1 for the correction", "known_error": "This sort of defect wasn't checked systematically, but donors' levels deeper than 0.1 eV were 0.3 eV from measured ones on average, and anion vacancies' 0.5 eV; any level at which the 4f shell of Dy gains or loses an electron is missing, and so is any charge that needs one."}, "notes": ["Charges from +1 to −1 were calculated, in a supercell of 48 atoms whose images lie 9.6 Å apart. There, at one mean-value k-point, away from Γ, VASP relaxed ten defect structures with PBEsol, and then, with r²SCAN, the best at each charge that the defect held. A relaxation stops, often at its first step in the second functional, once it is predicted to gain under 4 meV more in the first or 8 meV in the second, and that gain is counted. One that runs out of steps may have up to 50 meV left. The size correction (after Kumagai and Oba) uses a static permittivity of 7.0 to 9.9 by axis.", "Only the nearest neighbours are listed, so longer bonds may be left out.", "In such a compound of Cr, HSE06's gap may be too wide as well as too narrow, and the levels' depths err with it.", "The remaining notes are on the crystal's structure and ground state.", "In a chromate or an alkali metal's vanadate, the gap in r²SCAN can be too wide, as four were by 15 to 23% in our tests."], "caution": "Some of these results are doubtful; see the notes after them.", "structure": {"origin_choice": 2, "cell": {"a": 7.23, "c": 6.254}, "sites": [["Ca", "4a", 0, 0.75, 0.125], ["Cr", "4b", 0, 0.25, 0.375], ["O", "16h", 0, 0.0702, 0.2154]], "relaxed_in": "r²SCAN", "starting_structure": "a measured one from the Crystallography Open Database"}, "values": {"host_band_gap_eV": 3.69, "stable_charges": [1, 0], "further_charges_may_be_stable": true, "transition_levels": [{"charges": "+1/0", "above_valence_band_eV": 2.89, "below_conduction_band_eV": 0.81}]}, "ground_state": {"method": "r²SCAN", "program": "our DFT code", "energy_above_hull_meV_per_atom": 0, "magnetic_order": "none"}, "notes_on_the_results": {"notes": ["VASP then ran HSE06 on two of the defect's structures and on the perfect cell, with the atoms held. Those are the states that were stable in r²SCAN or might become so, and the hybrid hasn't tested any other charge. The valence-band top is the perfect cell's highest level, moved by r²SCAN's step from its k-point to the true top, and the gap of 3.7 eV is HSE06's by our DFT code.", "As the Fermi level rises through the gap, the defect's charge goes from +1 to 0. (+1/0) lies 2.89 eV above the valence-band top and 0.81 eV below the conduction-band bottom. No negative state was found to be stable in the gap (but no starting structure put a second electron into the first one's distortion).", "Counting from the valence-band top, the study from r²SCAN's energies, in the same gap, has (+1/0) at 2.57 eV. That study's energy at a charge of 0 isn't plain r²SCAN's, whose self-interaction tends to spread a carrier. The trapped electron's energy is taken from its orbital, as calculated in the same structure without that carrier.", "At a charge of +1, it has 8 O at 2.32 to 2.43 Å, where Ca had 8 O at 2.38 to 2.49 Å. At a charge of 0, with one unpaired electron and 87% of the atoms' spin on one Cr, it has 8 O at 2.28 to 2.51 Å, where Ca had 8 O at 2.38 to 2.49 Å.", "With self-interaction taken out, the study in r²SCAN traps an electron 1.13 eV from the conduction-band bottom, at a charge of 0. Methods can differ by half an eV or more on such a carrier, even on one structure.", "The 4f electrons of Dy are held in the core, so any band edge, level or trapping that they would bring is left out. At a charge of −1 the extra electrons spread widely from each of the search's usual starting structures that settled in PBEsol, whose conduction band lies too low. So four distorted starting structures were relaxed again at a k-point where that band lies 0.30 eV higher. None gave a settled structure with those electrons localised in the gap. A DX centre isn't ruled out."]}, "run_times": {"this_property": ["Our DFT code, r²SCAN single point (12 atoms, 4×4×4 k-mesh): 8 s on 4 vCPUs (Intel Xeon Platinum 8488C).", "Our DFT code, HSE06 single point (12 atoms, 4×4×4 k-mesh): 18 s on 16 vCPUs (Intel Xeon).", "Our DFT code, r²SCAN single point with band energies (12 atoms, 5×5×5 k-mesh, bands at 4 k-points): 8 s on 4 vCPUs (Intel Xeon).", "Our DFT code, r²SCAN DFPT Γ-point phonons, permittivity and Born charges with their ground state (12 atoms, 5×5×5 k-mesh, further k-points of its own for the field's response): 21 s on 16 vCPUs (AMD EPYC).", "pydefect, finite-size charge corrections, 14 runs: 2 s each on 4 vCPUs, summing to 28 s.", "Its runs, timed or not, include those on the perfect crystal, and the semilocal search for the defect's structures."]}}